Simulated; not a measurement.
{"film": "amorphous Ga–Zn oxide (Ga:Zn = 1:2)", "defect": "one added O", "series": "Added O atoms in amorphous Ga–Zn oxide (Ga:Zn = 1:2), from site to site", "method": "Plane-wave PAW DFT in our DFT code, at the one k-point (¼, ¼, ¼) and at the film's own fixed lattice. r²SCAN found the structures, with the middle of a smooth cutoff at 330 eV in the searches and then at 540 eV. HSE06, DD-PBE0 and HISS are single points at those structures, at 510 eV. DD-PBE0 has 1/ε∞ = 0.302 of exact exchange, by the film's calculated ε∞, and HISS is a double range-separated hybrid. An even number of electrons was relaxed without spin, and then tested for a lower magnetic state in r²SCAN, but in the hybrids only at a peroxide's saddles with a narrow gap. \"HSE06, relaxed\" is no single point, but has each structure converged again in HSE06. At each charge DFT relaxed starting structures about the site. Where a first round of those gave a form of the wanted sort, with an even number of electrons, a learned potential proposed more. The lowest form of that sort was taken, which needn't be the lowest in the cell. Where hops were searched, it then settled, step by step, into any lower minimum that it reaches with its charge kept, either over less than 0.2 eV or, if that minimum is no hop away, by a way no higher than its lowest hop. The film wasn't annealed about it. At −2 the added O is an oxide ion like the rest, and is taken to be the one that is left over when all O are matched to the perfect film's sites by the least movement. At 0 two O are bonded, as a peroxide. The first starts lay within about 3.5 Å of the chosen O, and were followed wherever they relaxed to. The charge −1, which has one hole within 4.2 Å of the added O, was searched from their forms. A single hole counts as trapped if two atoms have at least 0.45 of its spin in r²SCAN, by Hirshfeld's moments. r²SCAN tends to spread a hole, and to distort the film too little about it. It may find none where a hybrid would, and the hybrids' single points may bind one too weakly. That, or a missed form, would make the correlation energy U too low. So a hole was also relaxed in HSE06 directly, with the metals pushed back from one O near the defect, and the spin set there. It began from r²SCAN's lowest minimum, or from the form with no hole, and r²SCAN's starts may include its result. In \"HSE06, relaxed\", levels and comparisons between sites take the lower of the two forms, unless that hole went over 4.2 Å away. Where it's over 0.1 eV the lower, those comparisons leave out the other methods' values that involve this charge, as a film's means always do. They leave out those values in every method where HSE06's hole didn't stay at the defect, and r²SCAN's lies over 0.2 eV above one that spread or went elsewhere. A formation energy has the Fermi level at the same method's conduction edge, counts O from ½O₂ at rest, and has Kumagai and Oba's correction for a charge's images. A level (q/q′) is the Fermi level at which those charges' lowest forms tie. Unless they say otherwise, levels are counted from the same method's conduction edge in the perfect cell, with its atoms at rest, so a positive one is in the band. The valence edge is that cell's highest filled level, and a level under it means that the holes would rather be in the band. Two charges' forms may lie at different places, and what is calculated from both then includes the energy of that move. The edges are from a 2×2×2 mesh through Γ. Electrons that spread over more than a quarter of the atoms are the band's, and give no value. Atoms' charges and spins, lengths and harmonic wavenumbers are r²SCAN's, the last with all but the defect's own atoms held. A free energy adds the ideal gases, those atoms' modes and an O₂'s spin states, less the chosen O's three modes for each O of the film that those atoms include or replace, and no other change in the film's vibrations or edges. To see whether the glass itself had relaxed, each of r²SCAN's forms was undone and relaxed, which can miss a gain. A form one hop away wasn't, and may include one. It's the end of a hop that was recorded, and others may end lower. In, Ga and Zn count as bonded to O, F or N within 2.65, 2.35 and 2.5 Å, and to Cl within 0.35 more. Two anions are bonded within 2.1 Å, or 2.3 with Cl. A metal's count of O leaves out an added O₂. Its bond to O is broken or made if it passes that length by 0.15 Å on both sides. Coordinates are in Å from the middle of the defect's anions, or from the O that has most of a lone hole, as are a form's distances to the chosen site and to other forms. The film's change leaves out any atom that is added or taken out, with its bonds.", "film's_making": "The film is modelled by 7 cubic, periodic and stoichiometric cells of 156 atoms, with no surface and no hydrogen of their own. A learned potential cooled each from a melt, at 30 K/ps from 1,900 to 700 K, at no pressure. Most compositions were cooled more slowly, but those like this one then tend to crystallise. 1 more of this film's cells was dropped for beginning to crystallise. r²SCAN relaxed the cells to zero pressure, though a cube keeps a shear stress of about 1 GPa, and aged them: it put a vacancy (neutral, and +2) or a proton at each O, or a hydride beside each metal atom, relaxed, undid that and relaxed again, and kept any form that was over 0.04 eV lower with no O–O or metal–metal bond. A wider search can still find lower ones. A sputtered or ALD film isn't made so, and its structure may differ.", "known_errors": "At 30 sites of ten such defects in three compositions, r²SCAN's search was repeated with up to twice the starts and other random shakes. Of their 55 forms, 51 kept their energy within 0.05 eV. The other four differed by 0.3 to 0.5 eV (20 to 35% of r²SCAN's mean gap), two each way, so a search can miss a lower form. In cells four times as large, relaxed again in r²SCAN at the lower cutoff and with no new search, 55 formation energies moved by 0.13 eV, and 39 levels by 0.12 (root mean squares; both about 9% of that gap). Those of charged added O, of two holes and of two trapped electrons moved by up to 0.5. At the same structures, 16 r²SCAN levels differed in VASP by 0.04 eV, and 47 formation energies by 0.08 (root mean squares; 3 and 6% of that gap). From each method's conduction edge, 27 two-electron levels of added O, and of N, F or Cl in an O's place, lay on average 0.60 eV higher in r²SCAN than in the RPA with G₀W₀'s edge, and 0.42 higher in HSE06 (20 and 14% of G₀W₀'s gap). DD-PBE0's and HISS's differed from the RPA's by 2 and 4% of it (root mean squares).", "lab_check": "No energy or level of this defect in an amorphous film was compared with a measurement, so those and their trends with composition are unchecked. We found no sound measured energy of a peroxide of In, Ga or Zn. In crystals, the enthalpies of making Li₂O₂, SrO₂ and BaO₂ from their metals' oxides and O₂ were compared with measured ones, at 298 K and with r²SCAN's harmonic modes. HSE06's were too high by 0.29 eV for each added O (a root mean square; 49% of their size), which misses our bar of 0.2 eV, DD-PBE0's by 49%, HISS's by 41% and r²SCAN's by 27%. HSE06's changes between metals were off by 17% of the measured changes, within our bar of 50%. HSE06's gap of amorphous InGaZnO₄ is 21% under measured ones, and DD-PBE0's and HISS's are 8 to 9% over.", "cell": {"atoms": "Ga24 Zn48 O84", "side_Å": 12.56, "film's_density_g/cm³": 5.14}, "site": "cell 1, site 154, an O that was chosen at random, apart from its cell's others", "cell's_gap_eV": {"r²SCAN": 1.54, "HSE06": 2.8, "DD-PBE0": 4.03, "HISS": 3.71, "HSE06, relaxed": 2.83}, "calculated_static_permittivity_in_the_correction": 10.6, "charges": [{"charge": "0", "starting_structures": "45", "it_is": "a peroxide ion", "bonds": ["O–O at 1.496 Å"], "its_anions": [{"atom": "O", "its_metals_(and_how_many_O_each_has)": "Zn at 1.97 Å (4 O), Zn at 2.04 Å (4 O), Zn at 2.20 Å (4 O)", "Bader_charge_e": -0.71}, {"atom": "O", "its_metals_(and_how_many_O_each_has)": "Zn at 2.01 Å (6 O), Ga at 2.20 Å (5 O), Zn at 2.50 Å (6 O)", "Bader_charge_e": -0.71}], "from_the_chosen_site_Å": 2.69, "film's_change": {"furthest_move": "O by 0.46 Å", "bonds_broken": "1 Zn–O"}, "atoms_within_3.5_Å_xyz": "O -0.60 -0.38 -0.24; O 0.60 0.38 0.24; Zn -0.95 0.74 -1.83; Zn -2.04 0.07 1.13; Zn 1.90 -0.81 1.20; Zn 0.33 -2.17 -1.11; Ga 0.45 2.58 0.29; O -1.13 2.35 -0.70; Zn 2.35 0.75 -1.50; O 0.74 -2.81 0.66; O 0.74 1.18 -2.74; O 1.52 -1.39 -2.40; O -1.67 -1.04 2.63; O 3.20 -0.68 -0.43; O 2.18 2.48 -0.45; O 0.14 2.62 2.08", "its_own_atoms'_wavenumbers_cm⁻¹": [852, 483, 428, 376, 235, 208], "formation_energy_eV": {"r²SCAN": 0.27, "HSE06": 0.42, "DD-PBE0": 0.38, "HISS": 0.27, "HSE06, relaxed": 0.41}, "to_add_for_a_free_energy_eV": {"against": "0.2 bar of O₂"}}, {"charge": "−1", "starting_structures": "15, of which 14 spread the hole over many atoms", "its_anions": [{"atom": "O", "its_metals_(and_how_many_O_each_has)": "Zn at 1.87 Å (4 O), Zn at 2.01 Å (4 O), Zn at 2.05 Å (5 O)", "Bader_charge_e": -0.88, "spin": 0.63}], "atoms_with_at_least_0.1_of_the_hole's_spin": [{"atom": "O", "its_metals_(and_how_many_O_each_has)": "Zn at 1.87 Å (4 O), Zn at 2.01 Å (4 O), Zn at 2.05 Å (5 O)", "Bader_charge_e": -0.88, "spin": 0.63, "is_the_defect's_own_atom": true}, {"atom": "O", "its_metals_(and_how_many_O_each_has)": "Zn at 1.95 Å (5 O), Ga at 2.02 Å (5 O), Zn at 2.11 Å (4 O), Zn at 2.20 Å (5 O)", "Bader_charge_e": -1.18, "spin": 0.24, "from_the_first_Å": 2.39, "is_the_defect's_own_atom": false}], "from_the_chosen_site_Å": 3.18, "film's_change": {"furthest_move": "O by 1.18 Å", "move_over_0.5_Å": "2 O and 1 Zn", "bonds_broken": "3 Zn–O", "bonds_made": "1 Ga–O"}, "atoms_within_3.5_Å_xyz": "O 0.00 0.00 0.00; Zn 0.75 1.56 -0.69; Zn 1.39 -1.41 -0.39; Zn -0.64 0.84 1.75; O 1.43 1.41 1.29; O -2.54 0.30 1.04; O -1.93 0.58 -1.91; O 1.75 -2.05 1.41; O 0.42 -2.69 -1.47; Ga -2.94 1.16 -0.52; O 2.64 -0.72 -1.70; O 0.08 3.30 0.00; O -0.91 -2.92 1.27; O -0.56 -0.21 3.35; Zn 2.88 0.29 1.95", "formation_energy_eV": {"r²SCAN": -0.34, "HSE06": -0.2, "DD-PBE0": -0.77, "HISS": -0.77, "HSE06, relaxed": -0.23}, "of_which_the_images'_correction_in_r²SCAN_eV": 0.13, "the_hole_as_it_relaxed_in_HSE06_directly,_with_that_method's_lengths_and_spins": {"its_anions": [{"atom": "O", "its_metals_(and_how_many_O_each_has)": "Zn at 1.88 Å (4 O), Zn at 2.04 Å (4 O), Zn at 2.08 Å (5 O)", "spin": 0.73}], "atoms_with_at_least_0.1_of_the_hole's_spin": [{"atom": "O", "its_metals_(and_how_many_O_each_has)": "Zn at 1.88 Å (4 O), Zn at 2.04 Å (4 O), Zn at 2.08 Å (5 O)", "spin": 0.73, "is_the_defect's_own_atom": true}, {"atom": "O", "its_metals_(and_how_many_O_each_has)": "Zn at 1.94 Å (5 O), Ga at 2.01 Å (5 O), Zn at 2.08 Å (4 O), Zn at 2.20 Å (5 O)", "spin": 0.2, "from_the_first_Å": 2.36, "is_the_defect's_own_atom": false}], "from_the_chosen_site_Å": 3.2, "from_the_other_charges'_forms_Å": {"0": 1.6, "−2": 5.0}, "film's_change": {"furthest_move": "O by 1.16 Å", "move_over_0.5_Å": "2 O and 1 Zn", "bonds_broken": "4 Zn–O", "bonds_made": "1 Ga–O"}, "formation_energy_eV": {"HSE06, relaxed": -0.23}}}, {"charge": "−2", "starting_structures": "39", "it_is": "an oxide ion", "its_anions": [{"atom": "O", "its_metals_(and_how_many_O_each_has)": "Zn at 1.88 Å (4 O), Ga at 1.90 Å (5 O), Ga at 1.94 Å (5 O)", "Bader_charge_e": -1.32}], "from_the_chosen_site_Å": 3.69, "film's_change": {"furthest_move": "O by 1.27 Å", "move_over_0.5_Å": "7 O and 6 Zn", "bonds_broken": "1 Ga–O and 8 Zn–O", "bonds_made": "7 Zn–O"}, "atoms_within_3.5_Å_xyz": "O 0.00 0.00 0.00; Zn 1.86 -0.24 0.19; Ga -1.34 0.55 -1.23; Ga -0.75 1.00 1.49; O -2.27 1.15 0.30; O 0.30 -0.13 2.70; O -0.36 -0.14 -2.74; O 0.24 2.59 1.35; Zn 1.17 -1.20 -2.66; Zn 0.83 -2.00 2.28; O -0.99 2.32 -1.92; O 2.25 -2.13 0.96; Zn -0.11 3.32 -0.54; O 2.92 -0.77 -1.49; O 3.03 0.62 1.38; Zn -0.48 -3.34 -0.57", "its_own_atoms'_wavenumbers_cm⁻¹": [661, 484, 230], "formation_energy_eV": {"r²SCAN": -1.48, "HSE06": -1.78, "DD-PBE0": -2.86, "HISS": -2.67, "HSE06, relaxed": -1.81}, "of_which_the_images'_correction_in_r²SCAN_eV": 0.37, "to_add_for_a_free_energy_eV": {"against": "0.2 bar of O₂"}}], "between_the_charges'_forms_in_r²SCAN_Å": {"0 and −1": 1.6, "0 and −2": 3.4, "−1 and −2": 5.0}, "levels_from_the_conduction_edge_eV": {"(0/−2)": {"r²SCAN": -0.87, "HSE06": -1.1, "DD-PBE0": -1.62, "HISS": -1.47, "HSE06, relaxed": -1.11}, "(0/−1)": {"r²SCAN": -0.61, "HSE06": -0.63, "DD-PBE0": -1.14, "HISS": -1.04, "HSE06, relaxed": -0.64}, "(−1/−2)": {"r²SCAN": -1.13, "HSE06": -1.58, "DD-PBE0": -2.09, "HISS": -1.89, "HSE06, relaxed": -1.58}}, "those_levels_over_the_valence_edge_eV": {"(0/−2)": {"r²SCAN": 0.67, "HSE06": 1.7, "DD-PBE0": 2.41, "HISS": 2.24, "HSE06, relaxed": 1.72}, "(0/−1)": {"r²SCAN": 0.93, "HSE06": 2.17, "DD-PBE0": 2.88, "HISS": 2.67, "HSE06, relaxed": 2.19}, "(−1/−2)": {"r²SCAN": 0.41, "HSE06": 1.22, "DD-PBE0": 1.93, "HISS": 1.81, "HSE06, relaxed": 1.25}}, "correlation_energy_U,_the_second_electron's_level_less_the_first's_eV": {"r²SCAN": -0.53, "HSE06": -0.95, "DD-PBE0": -0.95, "HISS": -0.85, "HSE06, relaxed": -0.94}, "stablest_of_these_charges_at_the_conduction_edge,_before_any_hop": {"r²SCAN": "−2", "HSE06": "−2", "DD-PBE0": "−2", "HISS": "−2", "HSE06, relaxed": "−2"}, "those_methods_agree_on_it": true, "notes": ["At charge −2, this is the form into which it settled while its hops were searched, 0.13 eV under the first search's lowest in r²SCAN."], "note_on_the_runs": "A run of rough relaxations has up to four, with the time of all and the steps of the longest.", "run_times": ["rough r²SCAN relaxations of a search, in our DFT code, 46 runs (156 to 157 atoms): 143 to 2,332 s each on 4 vCPUs (AMD EPYC, AMD EPYC 9755, Intel Xeon).", "relaxations with a learned potential, and not DFT, 2 runs (157 atoms): 6 s each on one shared H100.", "r²SCAN relaxation and single point, in our DFT code, 11 runs (156 to 157 atoms): 133 to 532 s each on 8 vCPUs (AMD EPYC, AMD EPYC 9755, Intel Xeon).", "single points in HSE06, DD-PBE0, HISS, with the search for lower states, in our DFT code, 6 runs (157 atoms): 35 to 93 s each on one H100.", "HSE06 relaxation and single point, in our DFT code, 8 runs (157 atoms): 19 to 43 s each on one H100.", "r²SCAN force constants by finite differences, in our DFT code, 5 runs (156 to 157 atoms): 271 to 694 s each on 8 vCPUs (AMD EPYC 9755, Intel Xeon).", "the molecule O₂ in each method, in our DFT code (2 atoms): 43 s on one H200.", "rough r²SCAN relaxations of a search, in our DFT code (156 atoms): 7 s on one H200.", "r²SCAN relaxation and single point, in our DFT code (156 atoms): 11 s on one H200.", "single points in HSE06, DD-PBE0, HISS, with the search for lower states, in our DFT code (156 atoms): 33 s on one H200.", "HSE06 relaxation and single point, in our DFT code (156 atoms): 18 s on one H200.", "single points in r²SCAN, HSE06, DD-PBE0, HISS, with the search for lower states, in our DFT code (156 atoms): 92 s on one H200.", "single points in HSE06, with the search for lower states, in our DFT code (156 atoms): 30 s on one H200."]}